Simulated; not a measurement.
{"material": "amorphous Al₂Zn₂O₅ on monolayer MoS₂", "family": "amorphous insulators on monolayer channels", "design": {"channel": "MoS2", "host": "Zn", "guest": "Al", "share": 0.5, "nitrogen": 0}, "what": "one periodic stack of amorphous Al₂Zn₂O₅ and monolayer MoS₂, with two interfaces", "formula": "Al32Mo12Zn32H8O84S24", "method": "A stack is periodic, with one perfect trigonal prismatic sheet of 12 formula units between the two faces of a film of the insulator. The film was melted and quenched alone by the learned potential PET-MAD, with every mass set to 25 u, and four hydrogens on each face, which extra anions balance (two H₂O in an oxide). Restraints kept it within 21 Å, the anions apart, and each hydrogen on an anion near its face. That potential, with D3's dispersion, laid the sheet on the film and set the stack's height. Then r²SCAN+rVV10 relaxed its atoms for up to about eight steps at Γ, and r²SCAN at one other k-point lined up the sheet and the film's middle by the potentials at their atoms. The insulator's edges are medians over 6 cells of the glass alone, which PET-MAD quenched and r²SCAN relaxed. They are from PBE0 with 1/ε∞ of exact exchange, in one snapshot of PET-MAD's zero-point and 300 K vibrations. The sheet is cut from the 2H crystal, as r²SCAN+rVV10 relaxes that. Its edges are the free sheet's in HSE06, each moved as spin–orbit coupling moves r²SCAN's. The code is our DFT code, but for the crystal, the spin–orbit shifts and the glass's ε∞, which are VASP's.", "check_against_measurements": {"summary": "This method failed its check, against 20 barriers for holes by photoemission on MoS₂ and WS₂ of one or more layers. A change of insulator was 1.31 eV off (root mean square), where 0.5 was allowed and predicting no change gives 1.28. The values were 1.0 eV off, and the worst, one each of TiO₂ and ZnO, 2.5 eV. Three changes of channel on silica were 0.95 eV off, against 0.57. Six conduction edges by internal photoemission were from 0.4 eV too low to 1.4 eV too high. These figures are from before hydrogen was tethered to the anions in the melt. The channel's gap, which the barrier for electrons subtracts, is unchecked, as are the density, the permittivity and the bonds.", "properties": {}}, "caveats": ["The barriers rest on the dipoles of the film's faces, which the potential and the assumed amount of hydrogen set, and the standard errors leave that out. The potential feels no long-range field, and nothing keeps a film unpolarised. So a stack's barriers are for the film's middle, between faces whose own can differ by 2 eV. An insulator that is grown on a sheet may meet it quite differently, and its screening of the sheet's gap isn't included.", "A stack has a gap if r²SCAN gives it over 0.3 eV at its one k-point. The others are averaged in, and the mean is unsound if they are the majority.", "By our own rule, a cell is partly crystallised if its cations' strongest Bragg peak is over half a perfect crystal's. Glassy ones have 0.15 to 0.4 of it, and some lie between.", "The hybrid's gaps of these glasses can miss those of real films by about 2 eV either way. Silica's is 9.9 eV against a measured 8.9 (Afanas'ev and Stesmans, 2000).", "The quick quench leaves defects in some films, such as molecules of water, or silicon with under four anions."], "against_photoemission": "This very pair wasn't compared. In the check's Al₂O₃ on monolayer MoS₂, the insulator's conduction edge over the channel's valence edge is 0.31 eV above one group's measured value, and the barrier for holes is 0.61 eV below one group's measured value. In the check's Al₂O₃ on multilayer MoS₂, the barrier for holes is within 0.1 eV of the median of 2 series of measurements (whose values span 0.0 eV). In the check's Al₀.₅₇Hf₀.₄₃O₁.₇₂ on multilayer MoS₂, the barrier for holes is 0.18 eV below one group's measured value. In the check's Al₀.₇₁Hf₀.₂₉O₁.₆₅ on multilayer MoS₂, the barrier for holes is 0.25 eV below one group's measured value. In the check's ZnO on multilayer MoS₂, the barrier for holes is 2.50 eV below one group's measured value. This design may miss by another amount.", "this_stack": {"electron_barrier_ev": 1.414, "hole_barrier_ev": 1.796, "r2scan_gap_at_one_k_point_ev": 2.035}, "mean_of_all_stacks": {"electron_barrier_ev": 1.487, "hole_barrier_ev": 1.724, "percent_with_a_gap": 100.0}, "partly_crystallised": false, "strongest_bragg_peak_of_the_cations": 0.192, "closest_pair_across_without_hydrogen": {"atoms": "S–O", "angstrom": 2.86}, "hydrogens_on_no_anion": 0, "oxygens_with_two_or_more_hydrogens": 1, "quench_ps": 15.0, "structure_from_learned_potential": {"lattice_angstrom": [[11.0, 0.0, 0.0], [-5.5, 9.526, 0.0], [0.0, 0.0, 27.26]], "sites_fractional": [["Mo", 0.1728, 0.6745, 0.0549], ["S", 0.8403, 0.3416, 0.9978], ["S", 0.8381, 0.3396, 0.1117], ["Mo", 0.3407, 0.0084, 0.0535], ["S", 0.0052, 0.6731, 0.998], ["S", 0.006, 0.6739, 0.112], ["Mo", 0.1742, 0.1749, 0.0546], ["S", 0.8408, 0.8405, 0.9988], ["S", 0.8396, 0.8412, 0.111], ["Mo", 0.34, 0.5064, 0.0553], ["S", 0.0075, 0.1752, 0.9977], ["S", 0.0073, 0.1743, 0.1117], ["Mo", 0.5077, 0.8402, 0.0534], ["S", 0.1735, 0.5086, 0.9989], ["S", 0.1732, 0.5081, 0.1123], ["Mo", 0.5062, 0.3404, 0.0547], ["S", 0.1726, 0.0079, 0.9974], ["S", 0.175, 0.0082, 0.1112], ["Mo", 0.6722, 0.6723, 0.0548], ["S", 0.3403, 0.3413, 0.9977], ["S", 0.3399, 0.3398, 0.1121], ["Mo", 0.8404, 0.0084, 0.0545], ["S", 0.506, 0.6712, 0.9975], ["S", 0.5064, 0.6749, 0.1118], ["Mo", 0.673, 0.1739, 0.0541], ["S", 0.3391, 0.8396, 0.9967], ["S", 0.3435, 0.8433, 0.1099], ["Mo", 0.8389, 0.5066, 0.055], ["S", 0.5076, 0.1755, 0.997], ["S", 0.5062, 0.1734, 0.1112], ["Mo", 0.0077, 0.8409, 0.0549], ["S", 0.6735, 0.5073, 0.9978], ["S", 0.6722, 0.5062, 0.112], ["Mo", 0.0061, 0.3407, 0.0552], ["S", 0.6746, 0.0077, 0.9968], ["S", 0.6726, 0.0074, 0.111], ["Zn", 0.2504, 0.8882, 0.4398], ["O", 0.6952, 0.8238, 0.5548], ["Al", 0.4828, 0.7499, 0.425], ["O", 0.8467, 0.4314, 0.5438], ["Zn", 0.9986, 0.0986, 0.7519], ["Zn", 0.2717, 0.5635, 0.3604], ["Al", 0.5648, 0.5863, 0.7393], ["O", 0.6005, 0.4755, 0.5166], ["O", 0.6086, 0.6222, 0.8044], ["Zn", 0.1441, 0.441, 0.7462], ["O", 0.8267, 0.8415, 0.3216], ["Al", 0.7854, 0.4892, 0.3194], ["O", 0.3439, 0.5832, 0.5694], ["O", 0.3427, 0.434, 0.3418], ["Zn", 0.76, 0.0961, 0.6739], ["Zn", 0.1287, 0.5525, 0.8605], ["Al", 0.6266, 0.2544, 0.7866], ["O", 0.8013, 0.1826, 0.4035], ["Zn", 0.904, 0.7805, 0.2697], ["O", 0.5691, 0.9169, 0.4522], ["O", 0.2088, 0.3681, 0.6954], ["O", 0.9412, 0.6163, 0.3548], ["Zn", 0.4165, 0.0322, 0.5435], ["O", 0.9864, 0.8774, 0.8887], ["O", 0.8572, 0.9492, 0.4591], ["O", 0.5342, 0.6504, 0.4636], ["Zn", 0.3531, 0.7682, 0.2673], ["O", 0.21, 0.6555, 0.3154], ["O", 0.6993, 0.7543, 0.9105], ["O", 0.3374, 0.7406, 0.6583], ["O", 0.9935, 0.1029, 0.387], ["O", 0.1972, 0.7579, 0.4934], ["Al", 0.5813, 0.5197, 0.457], ["O", 0.0894, 0.8188, 0.2837], ["O", 0.9253, 0.0574, 0.685], ["O", 0.1963, 0.9597, 0.8141], ["O", 0.2532, 0.2981, 0.5498], ["Al", 0.8733, 0.8629, 0.5681], ["Zn", 0.8933, 0.2763, 0.8124], ["O", 0.8912, 0.2794, 0.6983], ["Zn", 0.4158, 0.5266, 0.2666], ["O", 0.0462, 0.3503, 0.5961], ["Al", 0.8952, 0.1168, 0.4367], ["Zn", 0.344, 0.1943, 0.4579], ["O", 0.7392, 0.0857, 0.6021], ["Al", 0.9226, 0.0317, 0.3284], ["O", 0.1486, 0.7338, 0.8754], ["O", 0.9415, 0.4561, 0.8361], ["Al", 0.1997, 0.7247, 0.6973], ["Zn", 0.6319, 0.8475, 0.3072], ["O", 0.4463, 0.1464, 0.777], ["O", 0.1078, 0.4607, 0.5059], ["O", 0.9013, 0.2074, 0.4918], ["O", 0.6574, 0.3838, 0.8326], ["O", 0.2246, 0.0037, 0.5717], ["O", 0.8138, 0.9515, 0.7843], ["O", 0.3521, 0.3548, 0.2434], ["Zn", 0.7537, 0.5927, 0.644], ["O", 0.3842, 0.9664, 0.279], ["O", 0.5465, 0.0959, 0.3655], ["Al", 0.3875, 0.0408, 0.3364], ["Al", 0.2914, 0.1407, 0.8022], ["O", 0.7681, 0.0478, 0.3146], ["Zn", 0.6944, 0.6841, 0.3671], ["O", 0.8758, 0.7846, 0.6222], ["O", 0.4951, 0.7192, 0.2626], ["O", 0.7726, 0.4068, 0.7535], ["O", 0.4595, 0.3634, 0.4223], ["O", 0.6282, 0.484, 0.3363], ["Al", 0.4978, 0.8057, 0.6901], ["Zn", 0.9346, 0.3895, 0.3815], ["Zn", 0.6208, 0.7642, 0.8547], ["Zn", 0.8092, 0.8602, 0.6725], ["O", 0.6029, 0.9708, 0.72], ["O", 0.1521, 0.0791, 0.4813], ["O", 0.213, 0.0602, 0.2287], ["O", 0.9479, 0.9244, 0.2191], ["O", 0.0843, 0.1468, 0.2981], ["O", 0.7432, 0.6066, 0.4246], ["Zn", 0.9707, 0.4913, 0.599], ["O", 0.7351, 0.6883, 0.7146], ["Al", 0.6644, 0.356, 0.5283], ["Zn", 0.144, 0.2776, 0.356], ["O", 0.3259, 0.2002, 0.6581], ["O", 0.3119, 0.7862, 0.7512], ["Al", 0.6674, 0.9795, 0.7802], ["Al", 0.3886, 0.707, 0.7839], ["O", 0.1617, 0.4188, 0.8952], ["Al", 0.1602, 0.6, 0.4655], ["O", 0.7936, 0.3365, 0.3283], ["Al", 0.2515, 0.1953, 0.2709], ["Al", 0.895, 0.3689, 0.4909], ["Zn", 0.3032, 0.9561, 0.7529], ["O", 0.2518, 0.8962, 0.3689], ["O", 0.2002, 0.1505, 0.7513], ["O", 0.1871, 0.8774, 0.6932], ["O", 0.3621, 0.1919, 0.3271], ["O", 0.4627, 0.4061, 0.7404], ["Zn", 0.8123, 0.7747, 0.7808], ["O", 0.2607, 0.5484, 0.8085], ["Zn", 0.0382, 0.2609, 0.6594], ["Zn", 0.1002, 0.7878, 0.5477], ["O", 0.0496, 0.2689, 0.7915], ["Zn", 0.5937, 0.1062, 0.4429], ["Al", 0.2321, 0.9201, 0.2442], ["Zn", 0.9042, 0.1696, 0.5619], ["Al", 0.6217, 0.9102, 0.5902], ["O", 0.8488, 0.4909, 0.6505], ["O", 0.5534, 0.7407, 0.3681], ["O", 0.6165, 0.824, 0.6452], ["O", 0.704, 0.2917, 0.4741], ["Al", 0.1924, 0.4187, 0.5539], ["O", 0.9487, 0.8118, 0.5216], ["Al", 0.7174, 0.1559, 0.3462], ["O", 0.4543, 0.8826, 0.5714], ["Zn", 0.2068, 0.3484, 0.8378], ["O", 0.7018, 0.1472, 0.8006], ["Zn", 0.5206, 0.5713, 0.5643], ["Al", 0.8296, 0.5074, 0.8109], ["O", 0.4683, 0.673, 0.7325], ["O", 0.0305, 0.8158, 0.4274], ["O", 0.3001, 0.6672, 0.4231], ["Zn", 0.6755, 0.8481, 0.4869], ["Al", 0.0639, 0.8199, 0.8464], ["O", 0.564, 0.5043, 0.6222], ["O", 0.1064, 0.4054, 0.3898], ["Al", 0.4533, 0.3655, 0.3557], ["O", 0.0691, 0.5577, 0.7169], ["Zn", 0.2222, 0.0046, 0.643], ["Al", 0.3145, 0.7175, 0.593], ["O", 0.533, 0.2259, 0.5651], ["O", 0.248, 0.7924, 0.2094], ["Al", 0.3071, 0.2872, 0.7091], ["O", 0.9171, 0.6936, 0.8108], ["O", 0.8206, 0.573, 0.2606], ["O", 0.3325, 0.2787, 0.8428], ["Al", 0.9146, 0.6389, 0.4196], ["O", 0.5319, 0.8411, 0.8166], ["Al", 0.1608, 0.1154, 0.546], ["O", 0.4027, 0.0596, 0.4709], ["O", 0.9879, 0.0478, 0.5684], ["O", 0.969, 0.5206, 0.4442], ["Al", 0.1253, 0.7463, 0.3345], ["Zn", 0.4659, 0.3079, 0.6114], ["Al", 0.9965, 0.9173, 0.4675], ["Al", 0.8888, 0.4346, 0.7035], ["O", 0.1387, 0.6787, 0.594], ["Zn", 0.5109, 0.4286, 0.8243], ["H", 0.7508, 0.5281, 0.2354], ["H", 0.913, 0.9027, 0.1858], ["H", 0.1693, 0.711, 0.1954], ["H", 0.0564, 0.9892, 0.2188], ["H", 0.2022, 0.779, 0.9044], ["H", 0.0402, 0.9565, 0.9097], ["H", 0.7994, 0.7934, 0.9041], ["H", 0.1013, 0.3595, 0.9208]]}, "structure_after_r2scan": {"lattice_angstrom": [[11.0, 0.0, 0.0], [-5.5, 9.526, 0.0], [0.0, 0.0, 27.26]], "sites_fractional": [["Mo", 0.175, 0.7524, 0.0528], ["S", 0.841, 0.4192, 0.9954], ["S", 0.8409, 0.4177, 0.1102], ["Mo", 0.3415, 0.0859, 0.052], ["S", 0.0073, 0.7513, 0.9959], ["S", 0.0091, 0.7522, 0.1104], ["Mo", 0.1751, 0.2524, 0.0526], ["S", 0.8412, 0.9184, 0.9961], ["S", 0.8406, 0.9188, 0.1097], ["Mo", 0.3416, 0.5852, 0.0526], ["S", 0.007, 0.2512, 0.9958], ["S", 0.0083, 0.2524, 0.11], ["Mo", 0.5081, 0.9183, 0.0522], ["S", 0.1748, 0.5861, 0.9954], ["S", 0.1744, 0.5847, 0.1097], ["Mo", 0.5081, 0.4184, 0.0533], ["S", 0.1737, 0.0852, 0.995], ["S", 0.1757, 0.0864, 0.1097], ["Mo", 0.6741, 0.7509, 0.0529], ["S", 0.3428, 0.419, 0.9955], ["S", 0.3409, 0.4186, 0.1103], ["Mo", 0.8407, 0.0854, 0.0529], ["S", 0.5087, 0.751, 0.9951], ["S", 0.5075, 0.7521, 0.11], ["Mo", 0.6742, 0.2517, 0.0526], ["S", 0.3409, 0.9181, 0.9948], ["S", 0.3427, 0.9208, 0.1091], ["Mo", 0.8411, 0.5849, 0.0533], ["S", 0.5086, 0.2533, 0.9952], ["S", 0.5073, 0.2508, 0.1101], ["Mo", 0.0085, 0.9189, 0.053], ["S", 0.6746, 0.5843, 0.9962], ["S", 0.6746, 0.585, 0.1108], ["Mo", 0.0076, 0.4188, 0.0526], ["S", 0.6749, 0.0855, 0.9951], ["S", 0.6735, 0.0846, 0.1099], ["Zn", 0.2509, 0.8663, 0.4398], ["O", 0.6914, 0.8012, 0.5553], ["Al", 0.4815, 0.7292, 0.4252], ["O", 0.8453, 0.408, 0.5447], ["Zn", 0.9981, 0.0851, 0.7528], ["Zn", 0.2705, 0.5404, 0.361], ["Al", 0.5634, 0.5702, 0.7399], ["O", 0.6055, 0.4614, 0.5172], ["O", 0.6069, 0.6066, 0.805], ["Zn", 0.1448, 0.4258, 0.7478], ["O", 0.8264, 0.8194, 0.3213], ["Al", 0.7852, 0.468, 0.3202], ["O", 0.3456, 0.5669, 0.5713], ["O", 0.343, 0.4117, 0.3419], ["Zn", 0.7594, 0.0799, 0.6743], ["Zn", 0.1288, 0.542, 0.8607], ["Al", 0.6247, 0.2386, 0.7876], ["O", 0.8018, 0.1622, 0.4037], ["Zn", 0.9059, 0.7585, 0.27], ["O", 0.5691, 0.8965, 0.452], ["O", 0.2092, 0.3549, 0.6963], ["O", 0.9421, 0.5958, 0.3552], ["Zn", 0.4147, 0.0127, 0.5439], ["O", 0.9858, 0.8691, 0.8892], ["O", 0.8587, 0.9313, 0.4599], ["O", 0.5345, 0.631, 0.4637], ["Zn", 0.3557, 0.7451, 0.267], ["O", 0.2113, 0.6328, 0.3149], ["O", 0.7022, 0.7486, 0.9111], ["O", 0.3361, 0.7254, 0.6595], ["O", 0.9936, 0.0815, 0.3873], ["O", 0.1979, 0.7389, 0.4946], ["Al", 0.5825, 0.5006, 0.4576], ["O", 0.0913, 0.7947, 0.2824], ["O", 0.9248, 0.0404, 0.6859], ["O", 0.1939, 0.947, 0.8152], ["O", 0.2577, 0.2783, 0.5543], ["Al", 0.872, 0.8426, 0.5686], ["Zn", 0.8919, 0.2624, 0.8126], ["O", 0.8907, 0.2622, 0.6992], ["Zn", 0.4146, 0.5027, 0.2695], ["O", 0.0474, 0.3305, 0.597], ["Al", 0.8969, 0.0982, 0.4369], ["Zn", 0.346, 0.1751, 0.4596], ["O", 0.7398, 0.0666, 0.6022], ["Al", 0.9219, 0.0089, 0.3292], ["O", 0.1457, 0.7218, 0.8764], ["O", 0.9403, 0.4412, 0.838], ["Al", 0.1983, 0.7086, 0.6988], ["Zn", 0.6311, 0.8269, 0.3081], ["O", 0.444, 0.1306, 0.7782], ["O", 0.1122, 0.4407, 0.507], ["O", 0.9023, 0.1894, 0.4918], ["O", 0.6554, 0.3677, 0.8337], ["O", 0.2224, 0.9831, 0.573], ["O", 0.8129, 0.9358, 0.7855], ["O", 0.3483, 0.3318, 0.2439], ["Zn", 0.7473, 0.5697, 0.6441], ["O", 0.3852, 0.9425, 0.2793], ["O", 0.5461, 0.0739, 0.3658], ["Al", 0.3871, 0.0177, 0.3365], ["Al", 0.2894, 0.1278, 0.8028], ["O", 0.7686, 0.0264, 0.3149], ["Zn", 0.6931, 0.662, 0.3669], ["O", 0.8713, 0.7631, 0.6226], ["O", 0.4979, 0.696, 0.2628], ["O", 0.7731, 0.3903, 0.755], ["O", 0.4597, 0.3434, 0.423], ["O", 0.627, 0.4619, 0.3366], ["Al", 0.4978, 0.789, 0.6903], ["Zn", 0.9354, 0.3696, 0.3817], ["Zn", 0.6252, 0.7516, 0.8538], ["Zn", 0.8095, 0.8431, 0.6728], ["O", 0.603, 0.9535, 0.7203], ["O", 0.1528, 0.0621, 0.4827], ["O", 0.2175, 0.038, 0.2279], ["O", 0.9568, 0.8838, 0.213], ["O", 0.0827, 0.1199, 0.2975], ["O", 0.7439, 0.5865, 0.4244], ["Zn", 0.9695, 0.4712, 0.6], ["O", 0.7335, 0.672, 0.7153], ["Al", 0.6631, 0.3372, 0.5288], ["Zn", 0.1445, 0.2538, 0.3552], ["O", 0.3206, 0.1849, 0.6571], ["O", 0.3083, 0.7692, 0.7531], ["Al", 0.6668, 0.9646, 0.7808], ["Al", 0.3886, 0.6921, 0.7848], ["O", 0.1666, 0.4154, 0.8984], ["Al", 0.1621, 0.581, 0.4674], ["O", 0.7936, 0.3155, 0.3287], ["Al", 0.251, 0.1705, 0.2707], ["Al", 0.8933, 0.3486, 0.4911], ["Zn", 0.3017, 0.9401, 0.7548], ["O", 0.2508, 0.8729, 0.3686], ["O", 0.1993, 0.1364, 0.7513], ["O", 0.1857, 0.8614, 0.6948], ["O", 0.3611, 0.1689, 0.3271], ["O", 0.462, 0.3898, 0.7411], ["Zn", 0.8113, 0.7584, 0.7809], ["O", 0.2613, 0.5339, 0.8097], ["Zn", 0.0385, 0.2439, 0.6607], ["Zn", 0.0998, 0.7689, 0.5485], ["O", 0.0496, 0.2548, 0.7936], ["Zn", 0.5936, 0.0865, 0.4434], ["Al", 0.2349, 0.8967, 0.2434], ["Zn", 0.9051, 0.1528, 0.5621], ["Al", 0.6204, 0.8919, 0.5905], ["O", 0.8472, 0.4724, 0.6513], ["O", 0.5522, 0.7186, 0.3683], ["O", 0.6151, 0.8052, 0.6452], ["O", 0.7033, 0.2731, 0.4742], ["Al", 0.1963, 0.4013, 0.5559], ["O", 0.948, 0.7923, 0.5221], ["Al", 0.7174, 0.1348, 0.3467], ["O", 0.453, 0.8645, 0.5722], ["Zn", 0.2058, 0.3377, 0.8408], ["O", 0.7002, 0.1316, 0.8013], ["Zn", 0.5332, 0.5722, 0.5654], ["Al", 0.8281, 0.4916, 0.8124], ["O", 0.4672, 0.6574, 0.7332], ["O", 0.0316, 0.7971, 0.4282], ["O", 0.2983, 0.6462, 0.4234], ["Zn", 0.6763, 0.8283, 0.4867], ["Al", 0.0611, 0.8076, 0.8472], ["O", 0.5589, 0.4871, 0.6218], ["O", 0.1055, 0.3807, 0.3888], ["Al", 0.4529, 0.3424, 0.3564], ["O", 0.0679, 0.5407, 0.7181], ["Zn", 0.2206, 0.9885, 0.6446], ["Al", 0.3129, 0.6996, 0.5942], ["O", 0.5237, 0.2083, 0.5633], ["O", 0.2556, 0.772, 0.2077], ["Al", 0.3068, 0.2724, 0.7088], ["O", 0.9147, 0.6781, 0.8126], ["O", 0.8174, 0.551, 0.2614], ["O", 0.3294, 0.2649, 0.8437], ["Al", 0.9162, 0.6201, 0.4203], ["O", 0.5316, 0.8265, 0.8171], ["Al", 0.1595, 0.0947, 0.5476], ["O", 0.4012, 0.0381, 0.4706], ["O", 0.9854, 0.0275, 0.5686], ["O", 0.9713, 0.5014, 0.445], ["Al", 0.1263, 0.7232, 0.3339], ["Zn", 0.4416, 0.2937, 0.6041], ["Al", 0.9979, 0.8991, 0.4682], ["Al", 0.888, 0.4177, 0.7045], ["O", 0.1367, 0.659, 0.5949], ["Zn", 0.5087, 0.4118, 0.8241], ["H", 0.742, 0.5088, 0.2379], ["H", 0.9048, 0.9042, 0.189], ["H", 0.1756, 0.6907, 0.1941], ["H", 0.0611, 0.9616, 0.2145], ["H", 0.2207, 0.7811, 0.8983], ["H", 0.0412, 0.9566, 0.906], ["H", 0.8026, 0.786, 0.9055], ["H", 0.0962, 0.3537, 0.9215]]}, "definitions": "The barrier for holes is the channel's valence edge less the insulator's, and that for electrons is the insulator's conduction edge less the channel's. By our own rule, the glass's valence edge passes over one filled level for every 20 anions, which in oxides usually puts it 0.2 to 0.7 eV under the highest, and with nitrogen can put it further. Its conduction edge passes over up to as many empty levels that are spread over fewer than ten atoms.", "run_times": ["r²SCAN and HSE06 on the channel in our DFT code, 2 runs (3 to 12 atoms): 8 to 30 s each on 16 vCPUs (AMD EPYC, Intel Xeon).", "melt, quench and vibrations of the glass with PET-MAD, 6 runs (135 atoms): 1,698 to 4,208 s each on 4 vCPUs (AMD EPYC, Intel Xeon).", "r²SCAN relaxation of the glass in our DFT code, 6 runs (135 atoms): 118 to 865 s each on 16 vCPUs (AMD EPYC, Intel Xeon).", "levels of the glass in our DFT code, once with HSE06 and twice with dielectric-dependent PBE0, 6 runs (135 atoms): 339 to 530 s each on 16 vCPUs (AMD EPYC).", "melt and quench of the film with PET-MAD, 16 runs (156 atoms): 2,722 to 3,542 s each on 4 vCPUs (AMD EPYC).", "relaxation of the sheet on the film with PET-MAD and D3, 16 runs (192 atoms): 444 to 958 s each on 4 vCPUs (AMD EPYC).", "r²SCAN+rVV10 relaxation of the stack in our DFT code, 16 runs (192 atoms): 67 to 152 s each on 16 vCPUs (AMD EPYC, Intel Xeon)."]}